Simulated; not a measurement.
{"property": "XPS core-level shifts at a defect", "host": "rutile TiO₂", "formula": "TiO2", "space_group": "P4_2/mnm", "defect": "a vacancy of O next to a vacancy of Ti", "symbol": "v_O–v_Ti(-2)", "charge": -2, "series": ["Core-level shifts of the host's atoms around native defects in rutile TiO₂"], "method": "Every value is calculated by DFT, and not measured, in the plane-wave PAW program VASP 6.6.1. The cell has 144 sites, on a lattice from r²SCAN in our DFT code, with one mean-value k-point, a cutoff of 410 eV and the PAW files O and Ti_sv. The start is the lowest state of this charge in an earlier search of many sites, shapes and spins, in r²SCAN and HSE06. Its relaxation is in the meta-GGA r²SCAN, as a closed shell. That state's bonds, charges and core levels are used to choose at most three atoms, within 5.5 Å of the defect. On that structure, r²SCAN, the screened hybrid HSE06 and the GGA PBEsol give each one's binding energy as the difference of two total energies (ΔSCF), without and with a whole core hole. Its electron leaves the cell, the valence electrons relax, and the atoms and the other core electrons are held. The hole has no spin, and there is no spin–orbit coupling. Such an energy holds a constant of the PAW file, so only its shift is given, from a reference in the same supercell. Our own code aligns each cell with the perfect one by its far atoms' core levels, and takes out the potential of a charged defect's images, as Kumagai and Oba's point charges (Phys. Rev. B 89, 195205) in the crystal's calculated static permittivity. Bader charges are from critic2, with the smooth valence density summed in the whole density's basins, so they can differ from all-electron ones. The warm-ups start from neutral atoms' density, which in a charged cell draws a harmless warning from VASP's mixer (BRMIX).", "definitions": "A positive shift is to a higher binding energy. It's that between two peaks of one sample, with one Fermi level, in the limit of few defects. A defect that moves the Fermi level also moves all the peaks together, which isn't counted. A charged defect's own potential is counted, with no screening by free carriers or by a nearby defect of the other sign. The initial-state part is from the Kohn–Sham core level in the ground state, and the screening part is the rest, which is negative where the electrons screen the hole better than at the reference. The final state is the one that an SCF with a closed shell reached, and there are no satellites, widths or intensities. Few atoms lie beside a dilute defect, so a shift doesn't show that its peak could be seen. A small v is a vacancy.", "lab_check": "This method missed its lab check, whose mark was a mean miss of 25%. On 36 shifts of a host's atom with one or two known bonds changed, r²SCAN's mean miss was 0.63 eV, or 56% of the measured shifts' mean size (59% in HSE06 and 52% in PBEsol). Of the 34 that were measured at 0.3 eV or more, it gave 33 the right sign and 1 almost no shift, but it gave the smaller shift of Si–H in silicon the wrong sign. All are lines of O, C, Si, Ge or As, so no metal's line was checked, and none was measured at a lone defect in a bulk crystal. They are of the same bond at a surface, at an interface or in a film, where its strain, screening and charge differ. Our shift was too large in 13 of the 14 where our defect was charged (mostly O–H), and too small in 15 of the 22 where it was neutral. On 6 shifts between two forms of a guest, mostly in heavily doped or implanted samples, r²SCAN's mean miss was 2.55 eV (89%), with every sign right. Most of that miss is from two shifts in SiO₂ between forms of opposite charge, which it made about 2.5 times too large.", "known_error": "In our tests in r²SCAN, a cell about twice as large moved 35 shifts at 16 charged defects by a mean 0.02 eV (1.5% of their mean size) and at most 0.08, and 12 shifts at 6 neutral ones by a mean 0.04 eV (6%) and at most 0.15, at a deep defect in silicon. A cutoff of 600 eV with harder PAW files for the light elements moved 20 shifts by a mean 0.01 eV (0.7%). Like atoms' core levels in the perfect cells differ by up to 0.04 eV, and mostly by under 0.01, so a shift of under 0.1 eV means little. Searching 61 defects again, with three times the random moves, found a lower state at 7 of their 183 stable charges (4%).", "lines": [{"line": "O 1s", "atom": "O1", "which": "the O whose bonds the defect changes most, or one of several such, which is on or near a site of its own, 2.0 Å from the nearest part of the defect", "neighbours_in_r²SCAN": "2 Ti at 1.82 Å", "Bader_charge_in_r²SCAN_e": -1.0, "against": "the line of O in the perfect crystal", "shift_eV": {"r²SCAN": -0.26, "HSE06": -0.3, "PBEsol": -0.21}, "agreement_between_methods": "The three methods agree on the sign. They span 0.09 eV, or 35% of their mean size.", "parts_in_r²SCAN_eV": {"initial_state": -0.14, "screening": -0.12}, "alignment_and_images_included_in_r²SCAN_eV": -0.17, "reference_sites_in_r²SCAN": [{"neighbours": "3 Ti at 1.95 to 1.98 Å", "Bader_charge_e": -1.17}]}, {"line": "Ti 2p", "atom": "Ti6", "which": "the Ti whose bonds the defect changes most, or one of several such, which is on or near a site of its own, 2.2 Å from the nearest part of the defect", "neighbours_in_r²SCAN": "5 O at 1.79 to 2.01 Å", "Bader_charge_in_r²SCAN_e": 2.26, "against": "the line of Ti in the perfect crystal", "shift_eV": {"r²SCAN": -0.35, "HSE06": -0.44, "PBEsol": -0.31}, "agreement_between_methods": "The three methods agree on the sign. They span 0.13 eV, or 35% of their mean size.", "parts_in_r²SCAN_eV": {"initial_state": -0.47, "screening": 0.12}, "alignment_and_images_included_in_r²SCAN_eV": -0.17, "reference_sites_in_r²SCAN": [{"neighbours": "6 O at 1.95 to 1.98 Å", "Bader_charge_e": 2.34}]}, {"line": "O 1s", "atom": "O20", "which": "of the O at and around the defect, the one with the largest initial-state shift, which is on or near a site of its own, 4.0 Å from the nearest part of the defect", "neighbours_in_r²SCAN": "3 Ti at 1.77 to 2.05 Å", "Bader_charge_in_r²SCAN_e": -1.15, "against": "the line of O in the perfect crystal", "shift_eV": {"r²SCAN": 0.58, "HSE06": 0.6, "PBEsol": 0.54}, "agreement_between_methods": "The three methods agree on the sign. They span 0.06 eV, or 10% of their mean size.", "parts_in_r²SCAN_eV": {"initial_state": 0.4, "screening": 0.18}, "alignment_and_images_included_in_r²SCAN_eV": -0.17, "reference_sites_in_r²SCAN": [{"neighbours": "3 Ti at 1.95 to 1.98 Å", "Bader_charge_e": -1.17}]}], "structure_in_r²SCAN": {"shape": "A 6-fold site of Ti is empty. A 3-fold site of O is empty. The two empty sites are 1.95 Å apart.", "largest_force_eV_per_Å": 0.03, "triplet_above_the_closed_shell_at_this_structure_and_k_point_eV": 2.4, "nearest_and_most_shifted_atoms": {"columns": "atom, x, y and z (Å from the defect's middle), Bader charge (e), and initial-state shift (eV; O 1s and Ti 2p) from its own site in the perfect crystal, or for one of the defect's own atoms from its reference", "rows": ["O1 -1.013 -1.877 -0.733 -1.00 -0.14", "O2 1.880 1.014 -0.735 -1.00 -0.14", "O3 1.367 -1.365 0.879 -1.04 -0.25", "O4 1.407 -1.406 -2.332 -1.01 -0.34", "O5 -0.517 0.520 -2.347 -1.02 -0.33", "Ti6 0.610 -0.611 2.345 +2.26 -0.47", "Ti7 -2.053 2.056 0.722 +2.25 -0.46", "O8 -2.678 0.910 2.154 -1.20 +0.08", "O9 -0.908 2.680 2.154 -1.20 +0.08", "O10 -0.962 -1.769 2.207 -1.20 -0.01", "O11 1.770 0.962 2.206 -1.20 +0.00", "O12 -2.711 0.930 -0.690 -1.19 +0.05", "O13 -0.929 2.713 -0.691 -1.19 +0.05", "Ti14 0.457 -0.455 -3.532 +2.31 -0.58", "O15 -0.426 0.428 3.717 -1.18 -0.02", "O16 -3.269 -1.359 0.736 -1.17 +0.00", "Ti17 -1.791 -2.698 0.691 +2.30 -0.33", "Ti18 2.664 -2.674 -2.209 +2.31 -0.38", "O19 1.389 -1.388 3.757 -1.14 +0.39", "O20 -3.304 3.305 0.727 -1.15 +0.40"]}, "primitive_cell_Å": ["0.0000 0.0000 2.9532", "4.5962 0.0000 0.0000", "0.0000 4.5962 0.0000"], "supercell_matrix": [[3, 0, 2], [-3, 2, 0], [-3, 0, 2]], "nearest_image_Å": 12.8}, "run_times": ["r²SCAN relaxation in VASP, with core levels and a triplet's single point (142 atoms): 1,024 s on 16 vCPUs (Intel Xeon).", "r²SCAN relaxation of the perfect cell in VASP, with core levels and Bader charges (144 atoms): 364 s on 16 vCPUs (AMD EPYC).", "r²SCAN single point in VASP, and its Bader charges in critic2, 2 runs (142 to 144 atoms): 211 to 256 s each on 16 vCPUs (AMD EPYC, Intel Xeon).", "r²SCAN single points without a core hole and with each, in VASP, from a semilocal warm-up, 3 runs (142 to 144 atoms): 408 to 1,064 s each on 16 vCPUs (AMD EPYC, Intel Xeon).", "HSE06 single point without a core hole, in VASP, from a semilocal warm-up, 2 runs (142 to 144 atoms): 1,657 to 1,908 s each on 16 vCPUs (AMD EPYC).", "HSE06 single point with a core hole, in VASP, from a semilocal warm-up, 5 runs (142 to 144 atoms): 1,684 to 4,869 s each on 16 vCPUs (AMD EPYC, Intel Xeon).", "PBEsol single points without a core hole and with each, in VASP, from a semilocal warm-up, 3 runs (142 to 144 atoms): 265 to 927 s each on 16 vCPUs (AMD EPYC).", "PBEsol single point without a core hole, in VASP, from a semilocal warm-up (144 atoms): 177 s on 16 vCPUs (AMD EPYC)."]}